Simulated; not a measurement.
{"formula": "YFe6Al6", "space_group": "Immm", "property": "Bader charges", "method": {"name": "r²SCAN, with Bader's analysis of the density", "program": "our DFT code", "known_error": "In our tests on over 100 crystals, our DFT code's and VASP's mean charges of an element differed by 0.01 e in the median, and by about 0.3 e at most, in perchlorates, where our DFT code's match a calculation with all the electrons."}, "notes": ["Sites are numbered by element in the order of the structure's list, and are given only where an element's atoms differ by 0.05 e or more.", "A Bader charge is not an oxidation state: in a salt it's usually smaller, and in an alloy it also counts how the atoms share the space.", "Our own script averages the atoms' charges, and gives any maximum of the density on a bond between two like atoms of a non-metal or metalloid to those atoms.", "Electrons between the atoms, as in an electride, count as an atom's unless the density has a maximum there.", "The remaining notes are on the crystal's structure and ground state.", "r²SCAN can give a metal moments that are too large, or that the real one lacks, and can choose the wrong order."], "caution": "The crystal's structure or ground state is in some doubt; see the notes after the results.", "values": {"mean_charges_e": {"Y": 1.57, "Fe": -1.12, "Al": 0.86}, "charges_of_unlike_sites_e": {"Fe1": -0.91, "Fe2": -1.23, "Al1": 0.79, "Al2": 0.88, "Al3": 0.9}, "mean_basin_volumes_Å3": {"Y": 14.5, "Fe": 17.0, "Al": 11.3}}, "structure": {"cell": {"a": 4.968, "b": 8.604, "c": 8.631}, "sites": [["Y", "2a", 0, 0, 0], ["Fe", "4h", 0, 0.2606, 0.5], ["Fe", "8k", 0.25, 0.25, 0.25], ["Al", "4g", 0, 0.338, 0], ["Al", "4i", 0, 0, 0.3472], ["Al", "4j", 0.5, 0, 0.1964]], "relaxed_in": "r²SCAN", "starting_structure": "a calculated one from the Materials Project"}, "ground_state": {"method": "r²SCAN", "program": "our DFT code", "energy_above_hull_meV_per_atom": 0, "magnetic_order": "ferromagnetic", "kind_of_order_is_decided_in_this_method": false}, "notes_on_the_results": {"notes": ["The remaining notes are on the crystal's structure and ground state.", "The magnetic order is undecided, since the lowest states are too close to rank with confidence."]}, "run_times": {"this_property": ["Our DFT code, r²SCAN single point with Bader charges (13 atoms, 576 k-points, spin-polarised): 50 s on 16 vCPUs (AMD EPYC)."]}}